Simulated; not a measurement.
{"formula": "LaRh5SbP2", "space_group": "P4/mmm", "property": "Bader charges", "method": {"name": "r²SCAN, with Bader's analysis of the density", "program": "our DFT code", "known_error": "In our tests on over 100 crystals, our DFT code's and VASP's mean charges of an element differed by 0.01 e in the median, and by about 0.3 e at most, in perchlorates, where our DFT code's match a calculation with all the electrons."}, "notes": ["Sites are numbered by element in the order of the structure's list, and are given only where an element's atoms differ by 0.05 e or more.", "A Bader charge is not an oxidation state: in a salt it's usually smaller, and in an alloy it also counts how the atoms share the space.", "Our own script averages the atoms' charges, and gives any maximum of the density on a bond between two like atoms of a non-metal or metalloid to those atoms.", "Electrons between the atoms, as in an electride, count as an atom's unless the density has a maximum there.", "The values leave out spin–orbit coupling."], "values": {"mean_charges_e": {"La": 1.6, "Rh": -0.4, "Sb": 0.63, "P": -0.11}, "charges_of_unlike_sites_e": {"Rh1": -0.87, "Rh2": -0.29}, "mean_basin_volumes_Å3": {"La": 21.9, "Rh": 18.9, "Sb": 18.1, "P": 15.3}}, "structure": {"cell": {"a": 4.035, "c": 10.143}, "sites": [["La", "1a", 0, 0, 0], ["Rh", "1c", 0.5, 0.5, 0], ["Rh", "4i", 0, 0.5, 0.3292], ["Sb", "1b", 0, 0, 0.5], ["P", "2h", 0.5, 0.5, 0.224]], "relaxed_in": "r²SCAN", "starting_structure": "a calculated one from the Alexandria database"}, "ground_state": {"method": "r²SCAN", "program": "our DFT code", "energy_above_hull_meV_per_atom": 78, "magnetic_order": "none"}, "run_times": {"this_property": ["Our DFT code, r²SCAN single point with Bader charges (9 atoms, 576 k-points): 35 s on 4 vCPUs (AMD EPYC)."]}}